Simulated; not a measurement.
{"formula": "CrSb2", "space_group": "Pnnm", "property": "a calculation that gave no result", "of": "relaxed structure and ground state", "method": {"name": "OFR2", "program": "VASP 6.6.1", "in_general": "The crystal is relaxed with density functional theory in VASP, a plane-wave PAW code, using OFR2, a meta-GGA functional that takes the density's Laplacian in place of the orbitals' kinetic energy, with spin. DFT starts from a learned potential's guess (PET-MAD or PET-OMat) where that lies near the starting structure, and from the starting structure too where the guess goes far. A few collinear magnetic orders are tried wherever a moment survives, and the relaxation keeps the starting symmetry unless such an order lowers it. All this is at 0 K, for perfectly ordered crystals, without zero-point energy, spin–orbit coupling, a Hubbard U or long-range dispersion forces. VASP gives the energies, forces and stresses, and our own optimiser moves the atoms and the cell, with the stress corrected for the finite cutoff. In our tests 14 of 17 magnets with up to four atoms gave a result, for 4 to 38 core-hours each, and most larger ones hadn't after three hours on 16 CPUs. Its stress missed its energy's slope by enough to move the volumes of elemental H, Mn and Fe by 4 to 5%, and its forces on Zr were noisy by up to 0.08 eV/Å. Two elements that it doesn't take here converged in it to energies that seem too low by over 0.1 eV per atom, and a compound could do the same."}, "notes": ["Its times may leave out other runs that it had begun."], "structure": {"relaxed_in": null, "starting_structure": "a measured one from the Crystallography Open Database", "before_relaxation": {"space_group": "Pnnm", "cell": {"a": 6.027, "b": 6.874, "c": 3.272}, "sites": [["Cr", "2a", 0, 0, 0], ["Sb", "4g", 0.1764, 0.3638, 0]]}}, "notes_on_the_results": {"notes": ["The electrons did not reach self-consistency."]}, "run_times": {"this_calculation": ["VASP, OFR2 single point (6 atoms, 32 k-points, spin-polarised, light settings): 14 min on 4 vCPUs (AMD EPYC).", "The learned potential PET-OMat, finite-difference Hessian to precondition DFT's relaxation (6 atoms): 12 s on 4 vCPUs (AMD EPYC).", "VASP, OFR2 relaxation, with its SCF unconverged, 2 runs (6 atoms, 144 k-points, spin-polarised): 53 to 63 min each on 16 vCPUs.", "VASP, check of an input that wasn't run, unfinished: 3 s on 16 vCPUs (Intel Xeon).", "Together these used 32 vCPU-hours."]}}